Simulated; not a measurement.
{"formula": "KPb2Cl5", "space_group": "P2_1/c", "property": "a first look at the phonon spectrum and its stability", "method": {"name": "harmonic phonons in a learned potential, starting from the crystal as relaxed in r²SCAN+rVV10", "program": "the learned potential PET-OMAD", "settings": {"potential": "PET-OMAD"}, "run_in": "PET-OMAD", "by_quantity": ["standard entropy: PET-OMAD, harmonic, on a structure that the potential relaxed and DFT didn't, at 298 K", "heat capacity: PET-OMAD, harmonic, at constant volume, on a structure that the potential relaxed and DFT didn't, at 298 K", "highest phonon at Γ without LO–TO splitting: PET-OMAD, harmonic, on a structure that the potential relaxed and DFT didn't"], "in_general": "The potential, and not DFT, relaxes the crystal. Force constants come from moving each atom in a supercell. A potential has no electric fields or spins, so the LO–TO splitting is missing. In PET-MAD, 14 of 217 non-magnetic crystals known at room temperature have imaginary modes, and nine in ten of the stable ones' entropies lie within 8% of measured ones (CRC Handbook; Robie and Hemingway, 1995). The potential gives the forces, and no DFT is run. Our own scripts relax the crystal, and find the force constants and frequencies at the calculated wavevectors. phonopy interpolates, and the scripts sum over its modes."}, "notes": ["Dispersion: the lowest and highest modes' frequencies in cm⁻¹ along three lines from Γ, in the reciprocal axes of the conventional cell, up to the wave that doubles the primitive cell. A point with * is interpolated."], "caution": "Some of these results are doubtful; see the notes after them.", "structure": {"cell": {"a": 8.81, "b": 7.871, "c": 12.409, "beta": 89.98}, "sites": [["K", "4e", 0.0088, 0.0513, 0.3302], ["Pb", "4e", 0.2449, 0.5689, 0.4931], ["Pb", "4e", 0.5065, 0.0124, 0.3248], ["Cl", "4e", 0.0422, 0.1786, 0.0843], ["Cl", "4e", 0.2638, 0.6891, 0.7222], ["Cl", "4e", 0.2702, 0.156, 0.8113], ["Cl", "4e", 0.2747, 0.5386, 0.9988], ["Cl", "4e", 0.4571, 0.1671, 0.0978]], "relaxed_in": "r²SCAN+rVV10", "starting_structure": "a measured one from the Crystallography Open Database"}, "values": {"has_no_imaginary_phonon_by_a_learned_potential": true, "lowest_optical_phonon_at_Γ_(negative_if_imaginary)_by_a_learned_potential_in_cm⁻¹": 29, "highest_phonon_at_Γ_without_the_LO_shift_by_a_learned_potential_in_cm⁻¹": 207, "lowest_phonon_among_the_waves_that_double_the_cell_(negative_if_imaginary)_by_a_learned_potential_in_cm⁻¹": 19, "most_imaginary_phonon_(negative_or_0_if_there_is_none)_by_a_learned_potential_in_cm⁻¹": 0, "top_of_the_phonon_spectrum_by_a_learned_potential_in_cm⁻¹": 216, "mean_phonon_frequency_by_a_learned_potential_in_cm⁻¹": 106, "ratio_of_the_lowest_phonon_gap's_upper_edge_to_its_lower_(1_if_there_is_no_gap)_by_a_learned_potential": 1, "zero-point_energy_by_a_learned_potential_in_meV_per_atom": 19.6, "vibrational_entropy_at_298_K_by_a_learned_potential_in_J/(K·mol_of_atoms)": 45.7, "harmonic_heat_capacity_at_298_K_by_a_learned_potential_in_J/(K·mol_of_atoms)": 24.3}, "notes_on_the_results": {"notes": ["Harmonic phonons in the learned potential PET-OMAD, which learned PBEsol, from moving each atom in a supercell at least 15 Å across. The potential itself relaxed the crystal, to 26.86 Å³ per atom, and every value here is for that structure, which DFT didn't relax. The potential has no electric fields, so a polar insulator's LO–TO splitting is missing, and the top of its spectrum may be too low.", "Stability: no mode is imaginary at the wavevectors that were calculated. Between them the interpolation dips to 10i cm⁻¹ in a few modes, which is probably its own error. A weak instability to a uniform strain can be missed.", "At Γ the optical modes are at 29, 32, 33, 35, 36, 36, 37, 40, 41, 42, 42, 42, 47, 47, 51 (×2), 54, 55, 59, 62, 63, 63, 67, 68, 69, 71, 72, 74, 76, 78, 80, 84, 84, 84, 85, 85, 92, 96, 96, 98, 98, 99, 99, 103, 104, 106, 106, 108, 109, 109, 111, 113, 119, 120, 120, 121, 121, 121, 124, 125, 127, 128, 130, 132, 132, 137, 139, 141, 144, 145, 146, 148, 149, 150, 151, 153, 155, 155, 157, 159, 166, 167, 169, 169, 180, 187, 189, 189, 197, 200, 203, 207 and 207 cm⁻¹. The whole spectrum's top is 216 cm⁻¹.", "On the zone's boundary, where a wave doubles the cell, the lowest mode at each point is 19 cm⁻¹ at q = (0, 0, 1/2), 22 cm⁻¹ at q = (1/2, 0, 0), 26 cm⁻¹ at q = (1/2, 0, 1/2), 26 cm⁻¹ at q = (0, 1/2, 0), 27 cm⁻¹ at q = (1/2, 1/2, 1/2), 28 cm⁻¹ at q = (1/2, 1/2, 0) and 31 cm⁻¹ at q = (0, 1/2, 1/2). The softest has 73% of its kinetic energy on Pb and 22% on Cl. Pb moves furthest. Here q is in the reciprocal axes of the conventional cell.", "The spectrum has no gap wider than 6 cm⁻¹.", "The mean frequency is 106 cm⁻¹. By element it is 87 for K, 59 for Pb and 128 for Cl. At 298 K the root-mean-square displacement along one axis, averaged over all directions, is 0.224 Å for K, 0.184 Å for Pb and 0.195 Å for Cl. No displacement here counts as a value, and each may be far off, since they rest on the longest waves, which the interpolation makes too soft.", "The zero-point energy is 19.6 meV per atom, and the vibrational free energy, with it, is −62 meV per atom at 298 K, −235 at 600 K and −524 at 1000 K. At 298 K the entropy is 45.7 and the heat capacity at constant volume 24.3 J/(K·mol of atoms), which is 97% of 3R. These leave out anharmonicity, thermal expansion and any part of the electrons or spins.", "Along (ζ, 0, 0), ζ = 0: 0 (×3), 29, 32, 33, 35, 36, 36, 37, 40, 41, 42, 42, 42, 47, 47, …, 197, 200, 203, 207, 207; ζ = 1/4*: 13, 15, 21, 29, 31, 32, 35, 35, 37, 38, 39, 41, 42, 42, 46, …, 196, 203, 205, 206, 214; ζ = 1/2: 22, 24, 28, 29, 33, 35, 35, 36, 36, 36, 36, 40, 44, 44, 48, …, 202, 202, 205, 207, 208.", "Along (0, ζ, 0), ζ = 0: as above; ζ = 1/4*: 13, 17, 18, 28, 32, 32, 33, 34, 36, 37, 38, 40, 43 (×2), 44, 44, …, 190, 197, 202, 205, 209 (×2); ζ = 1/2: 26 (×2), 30 (×2), 34 (×2), 34 (×2), 37 (×2), 40 (×2), 42 (×2), 44 (×2), 48 (×2), 51 (×2), 57 (×2), 58 (×2), 64 (×2), 67 (×2), 70 (×2), …, 177 (×2), 185 (×2), 192 (×2), 206 (×2), 209 (×2).", "Along (0, 0, ζ), ζ = 0: as above; ζ = 1/4*: 10, 10, 16, 28, 28, 32, 33, 36, 37, 39, 39, 40, 42, 43, 45, …, 198, 201, 203, 208, 211; ζ = 1/2: 19 (×2), 20 (×2), 32 (×2), 33 (×2), 39 (×2), 39 (×2), 44 (×2), 46 (×2), 48 (×2), 53 (×2), 54 (×2), 59 (×2), 65 (×2), 69 (×2), 72 (×2), …, 182 (×2), 187 (×2), 193 (×2), 202 (×2), 206 (×2)."], "on_the_method": {"caveats": ["Stability: no mode is imaginary at the wavevectors that were calculated. Between them the interpolation dips to 10i cm⁻¹ in a few modes, which is probably its own error."]}}, "run_times": {"this_calculation": ["The learned potential PET-OMAD, relaxation, and finite-displacement phonons in a supercell (256 atoms, 192 displacements): 44 s on 16 vCPUs (AMD EPYC).", "phonopy, phonon spectrum and thermal properties from given force constants (32 atoms): 3 s on 4 vCPUs (Intel Xeon).", "phonopy, phonon dispersion from given force constants (32 atoms): 1 s on 4 vCPUs (Intel Xeon).", "Together these used 12 vCPU-minutes."]}}